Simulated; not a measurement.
{"formula": "Zn5Al3", "space_group": "Cmmm", "property": "surface energy and work function", "of": {"face": "(0 1 0)", "termination": "half a plane of Zn2Al2, with Zn3Al at 1.98 Å beneath it as cut"}, "method": {"name": "r²SCAN on a slab", "program": "dft", "known_error": "In our r²SCAN tests, work functions were 0.2 eV too low on average and up to 0.7 (37 faces of 16 crystals), and five elements' mean surface energies within 21% of measurement; compounds' are untested."}, "notes": ["The surface stress is rough: in our test on one face of a metal, it went from 0.8 to 1.9 N/m with the mesh and the thickness.", "The cut leaves half of one plane on each side, and a face that ends in a whole plane can have very different values.", "The cut breaks 45.5 Zn–Al (2.75 to 2.77 Å) and 19.5 Zn–Zn (2.77 to 2.78 Å) bonds per nm², for the two new faces together.", "The slab is bare and stoichiometric. A learned potential (PET-OMat) chose its cut and starting positions, from which r²SCAN relaxed it. A reconstruction may have been missed, and no other thickness was tried."], "structure": {"cell": {"a": 7.838, "b": 7.854, "c": 3.925}, "sites": [["Zn", "2a", 0, 0, 0], ["Zn", "4e", 0.25, 0.25, 0], ["Zn", "4h", 0.2516, 0, 0.5], ["Al", "2b", 0.5, 0, 0], ["Al", "4j", 0, 0.2453, 0.5]], "relaxed_in": "r²SCAN", "starting_structure": "a calculated one from the Alexandria database", "slab": {"atoms": 24, "thickness_A": 11.8, "surface_cell": {"a": 3.92, "b": 7.84, "gamma": 90.0}}}, "values": {"surface_energy_J_per_m2": 1.13, "work_function_eV": 4.39, "tensile_surface_stress_averaged_over_directions_N_per_m": 1.3, "outer_atoms_move_out_from_slab_middle_A": {"Zn": -0.27, "Al": -0.16}}, "ground_state": {"method": "r²SCAN", "program": "dft", "energy_above_hull_meV_per_atom": 42, "magnetic_order": "none"}, "notes_on_the_results": {"notes": ["Another cut of this face gives 1.06 J/m², as the mean of its two sides."]}, "run_times": {"this_property": ["The learned potential PET-OMat, first guess at the structure, which DFT may not use (8 atoms): 8 s on 4 vCPUs (AMD EPYC).", "The learned potential PET-OMat, screening and relaxations of candidate slabs, 3 runs (at most 112 atoms): from 19 s (1 face) to 4.3 min (12 faces) on 16 vCPUs, summing to 5.7 min.", "r²SCAN relaxation in a fixed cell, 5 runs (cell with vacuum): from 21 s (24 atoms, 50 k-points, 4 steps) to 49 s (40 atoms, 28 k-points, 4 steps) on 16 vCPUs, summing to 2.7 min.", "r²SCAN single point, 9 runs: from 8 s (8 atoms, 1,680 k-points) to 85 s (24 atoms, 140 k-points, cell with vacuum) on 16 vCPUs, summing to 5.6 min.", "Together these used 3.8 vCPU-hours.", "These runs were for 5 cuts of its faces together."]}}